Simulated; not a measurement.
{"formula": "Li3AlMo2O6(AsO4)2", "space_group": "P-1", "property": "Seebeck coefficient against doping and temperature", "of": {"carriers": "holes"}, "method": {"name": "Boltzmann equation at a constant relaxation time, on HSE06's bands with spin–orbit coupling, as our own script fitted them to its levels and r²SCAN's", "program": "The DFT code and BoltzTraP2 26.3.1", "known_error": "In our only tests with gaps over 1 eV in r²SCAN, on three oxides and TiCoSb, whose gaps reach 2.2 eV, it fell short of all 14 measured coefficients, typically by a third."}, "notes": ["BoltzTraP2 interpolated the bands from 193 k-points that symmetry leaves distinct, and misses further points near the edges by about 2 meV.", "Each mass is that of one parabolic band with as many holes and the same conductivity or Seebeck coefficient.", "The values without an axis are for grains of all orientations side by side. In so low a symmetry the axes are the conductivity's principal ones, which are found anew at each doping and temperature.", "While one sign of carrier conducts, the coefficient depends on how the relaxation time changes with energy, and not on its length. The second set of values has scattering in proportion to the density of states, which in doped crystals missed measurements by more, nearly always falling short, and sometimes had the wrong sign.", "Doping only moves the Fermi level in the static crystal's bands, which is crude at 10²¹ per cm³. Phonon drag and polarons are left out, and whether the crystal can be so doped or so heated isn't calculated.", "The remaining notes are on the crystal's structure and ground state.", "In a wide-gap oxide of Ti, V, Nb, Ta, Mo or W, the gap in r²SCAN is typically 0 to 15% below the measured edge of absorption, by our tests."], "caution": "Some of these results are doubtful; see the notes after them.", "structure": {"cell": {"a": 5.182, "b": 5.42, "c": 9.443, "alpha": 96.63, "beta": 101.77, "gamma": 106.2}, "sites": [["Li", "1a", 0, 0, 0], ["Li", "2i", 0.1856, 0.8851, 0.319], ["Al", "1h", 0.5, 0.5, 0.5], ["Mo", "2i", 0.4973, 0.3372, 0.8536], ["As", "2i", 0.1531, 0.7269, 0.677], ["O", "2i", 0.128, 0.3043, 0.4579], ["O", "2i", 0.133, 0.4779, 0.7684], ["O", "2i", 0.1596, 0.0033, 0.7911], ["O", "2i", 0.2788, 0.8337, 0.0927], ["O", "2i", 0.3241, 0.337, 0.038], ["O", "2i", 0.4349, 0.7922, 0.6068], ["O", "2i", 0.4449, 0.638, 0.3245]], "relaxed_in": "r²SCAN", "starting_structure": "a measured one from the Crystallography Open Database"}, "values": {"net_doping_per_cm3": [1e+18, 1e+19, 1e+20, 1e+21], "seebeck_coefficient_microvolt_per_K": {"300 K": [734, 536, 338, 144], "600 K": [810, 611, 413, 219], "900 K": [854, 656, 458, 262]}, "seebeck_coefficient_with_scattering_by_density_of_states_microvolt_per_K": {"300 K": [709, 511, 313, 120], "600 K": [771, 573, 375, 178], "900 K": [815, 616, 418, 222]}, "seebeck_coefficient_by_axis_microvolt_per_K": {"best conducting": {"300 K": [736, 538, 339, 143], "600 K": [801, 602, 404, 208], "900 K": [840, 642, 444, 247]}, "second": {"300 K": [720, 522, 324, 132], "600 K": [827, 628, 431, 246], "900 K": [890, 692, 494, 300]}, "third": {"300 K": [744, 546, 350, 171], "600 K": [844, 646, 448, 251], "900 K": [878, 680, 482, 284]}}, "conductivity_over_relaxation_time_1e18_per_ohm_m_s": {"300 K": [0.006, 0.06, 0.59, 5.3], "600 K": [0.0044, 0.044, 0.44, 4.1], "900 K": [0.0034, 0.034, 0.34, 3.2]}, "conductivity_over_relaxation_time_by_axis_1e18_per_ohm_m_s": {"best conducting": {"300 K": [0.013, 0.13, 1.3, 12], "600 K": [0.0096, 0.096, 0.96, 8.8], "900 K": [0.0071, 0.071, 0.7, 6.6]}, "second": {"300 K": [0.003, 0.03, 0.29, 2.4], "600 K": [0.0021, 0.021, 0.21, 2.0], "900 K": [0.0019, 0.019, 0.19, 1.9]}, "third": {"300 K": [0.0016, 0.016, 0.15, 1.4], "600 K": [0.0014, 0.014, 0.14, 1.4], "900 K": [0.0013, 0.013, 0.13, 1.2]}}, "fermi_level_below_the_valence_band_top_eV": {"300 K": [-0.17, -0.11, -0.05, 0.03], "600 K": [-0.39, -0.27, -0.15, -0.02], "900 K": [-0.63, -0.45, -0.27, -0.08]}, "conductivity_mass_in_electron_masses": {"300 K": [4.7, 4.7, 4.7, 5.3], "600 K": [6.4, 6.4, 6.5, 6.9], "900 K": [8.3, 8.3, 8.3, 8.7]}, "seebeck_mass_in_electron_masses": {"300 K": [6.5, 6.4, 6.4, 5.8], "600 K": [5.8, 5.8, 5.8, 5.7], "900 K": [5.5, 5.5, 5.4, 5.4]}, "highest_power_factor_over_relaxation_time_1e10_W_per_m_K2_s": {"300 K": 12, "600 K": 20, "900 K": 22}, "doping_at_that_power_factor_per_cm3": {"300 K": 7e+20, "600 K": 1e+21, "900 K": 1e+21}, "seebeck_coefficient_at_that_power_factor_microvolt_per_K": {"300 K": 178, "600 K": 219, "900 K": 262}, "gap_of_these_bands_eV": 4.48}, "ground_state": {"method": "r²SCAN", "program": "dft", "energy_above_hull_meV_per_atom": 2, "magnetic_order": "none"}, "notes_on_the_results": {"notes": ["The bands are r²SCAN's, corrected by a fit to HSE06's own levels at 52 k-points. Near the edges the fit misses a point that is left out of it by about 11 meV, on average.", "The bands have a gap of 4.48 eV, against a gap of 3.35 eV in r²SCAN with spin–orbit coupling.", "Within 0.3 eV of their top, the valence bands have maxima at the zone-boundary point k = (0.5, 0, −0.5) (one valley), at the zone-boundary point k = (0, 0, 0.5) (one valley, 0.09 eV lower), at Γ (one valley, 0.17 eV lower) and at Γ (one valley, 0.23 eV lower). Here k is in the reciprocal axes of the conventional cell. Near the valence band's top the fit misses one of HSE06's own levels by 36 meV, so a valley there may be only the fit's, and the holes' masses and coefficients may be well off. Valleys with a barrier of under 15 meV between them count as one.", "The highest power factor is sought among the dopings of 10¹⁷ to 10²¹ per cm³ that give the coefficient the carriers' own sign, and leave the Fermi level within 0.5 eV of the gap. At 600 and 900 K it is still rising at one of those limits."]}, "run_times": {"this_property": ["r²SCAN+SOC single point with band energies, 5 runs (22 atoms, 40 k-points): from 14 s (bands at 38 k-points) to 61 s (bands at 86 k-points) on 16 vCPUs, summing to 3.0 min.", "Gaussian-process model of a hybrid's correction to the bands, 4 runs: 2 to 3 s each on 4 vCPUs (AMD EPYC), summing to 11 s.", "HSE06+SOC single point with band energies, 4 runs (22 atoms, 18 k-points, light settings): from 64 s (bands at 9 k-points) to 3.6 min (bands at 12 k-points) on 16 vCPUs, summing to 11 min.", "BoltzTraP2, band interpolation and Boltzmann transport (22 atoms, 19 bands, 193 irreducible k-points): 6 s on 4 vCPUs (AMD EPYC).", "BoltzTraP2, band interpolation and search for valleys (22 atoms, 19 bands, 193 irreducible k-points): 3 s on 4 vCPUs (AMD EPYC).", "Together these used 3.7 vCPU-hours."]}}